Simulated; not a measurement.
{"series": "Pairs of H in oxygen vacancies in amorphous In–Ga–Zn oxides with In:Zn = 3:1", "what_changes": "Ga's share of the cations, and the rate of cooling where the members' names differ in it", "about": "These values are gathered from the members' own records, and the series may have further members that aren't given here. A pair of members is compared in the methods that have both. The methods disagree on it if two put it in opposite orders, each by more than any stated margin, and it's otherwise too close to tell if one is within that margin. Signs are counted likewise. A percentage is null where the mean size is within the margin. Agreement between methods doesn't show that they're right.", "quantities": [{"quantity": "the share of sites that aren't at charge +2 with the Fermi level at the conduction edge, before any hop, in %", "methods_and_checks": ["Plane-wave PAW DFT, in periodic amorphous cells of about 72 metal atoms that a learned potential quenched and r²SCAN relaxed. r²SCAN found the structures, and the hybrids are single points there. DD-PBE0 has 1/ε∞ of exact exchange, and HISS is a double range-separated hybrid. \"HSE06, relaxed\" is no single point, but has each structure converged again in HSE06. At each charge DFT relaxed starting structures about the site, and for a full shell that stayed there a learned potential proposed more. The lowest form at the site was taken, which needn't be the lowest in the cell. Where hops were searched, it then settled, step by step, into any lower minimum that it reaches with its electrons kept, either over less than 0.2 eV or, if that minimum is no hop away, by a way no higher than its lowest hop. Values are for the settled form unless they say otherwise. At charge 0 only forms with both H on metals were searched, and others may lie lower. At +2, which was searched less widely, the pair is H₂, or one H on metal with a hydroxyl near it. A formation energy has the Fermi level at the conduction edge, counts O from ½O₂ and H from ½H₂ at rest, and has Kumagai and Oba's correction for a charge's images. A level (q/q′) is the Fermi level at which those charges tie. Levels are counted from the same method's conduction edge in the perfect cell, with its atoms at rest, so a negative one is in the gap and a positive one in the band. A site that traps nothing in r²SCAN counts as a donor in the hybrids too, in which no search was made. From each method's conduction edge, 29 levels lay on average 0.57 eV higher in r²SCAN than in the RPA with G₀W₀'s edge, and 0.40 higher in HSE06 (19 and 14% of G₀W₀'s gap). DD-PBE0's and HISS's differed from the RPA's by 2 and 5% of it (root mean squares), though their gaps are 17% wider. In a larger sample r²SCAN's offset from the RPA was about 60% greater in Ga₂O₃ than in In-rich films, and HSE06's 35% (from seven and eight levels), so both probably understate a fall in levels with Ga. Shallow forms may ionise in a larger cell, and are commonest in films with little Ga. We found no measured thermodynamic level or formation energy of this defect in an amorphous film, so those and their trends with composition are unchecked. HSE06's gap of amorphous InGaZnO₄ is 21% under measured ones, and DD-PBE0's and HISS's are 8 to 9% over."], "members": [{"member": "In:Ga:Zn = 3:1:1, cooled at 10 K/ps", "note": "Of 8 sites.", "r²SCAN": 0.0, "HSE06": 0.0, "DD-PBE0": 0.0, "HISS": 0.0}, {"member": "In:Ga:Zn = 3:2:1, cooled at 10 K/ps", "note": "Of 8 sites.", "r²SCAN": 0.0, "HSE06": 0.0, "DD-PBE0": 0.0, "HISS": 0.0}], "agreement": {"margin": 25.0, "all methods": {"on_each_member's_sign": {"agree": 0, "disagree": 0, "too_close_to_tell": 2}, "on_each_pair's_order": {"agree": 0, "disagree": 0, "too_close_to_tell": 1}}, "HSE06 against r²SCAN": {"on_each_member's_sign": {"agree": 0, "disagree": 0, "too_close_to_tell": 2}, "on_each_pair's_order": {"agree": 0, "disagree": 0, "too_close_to_tell": 1}, "mean_difference": 0.0, "mean_absolute_difference_as_percent_of_the_mean_size": null, "mean_absolute_difference_in_changes_between_members_as_percent_of_their_mean_size": null}, "DD-PBE0 against r²SCAN": {"on_each_member's_sign": {"agree": 0, "disagree": 0, "too_close_to_tell": 2}, "on_each_pair's_order": {"agree": 0, "disagree": 0, "too_close_to_tell": 1}, "mean_difference": 0.0, "mean_absolute_difference_as_percent_of_the_mean_size": null, "mean_absolute_difference_in_changes_between_members_as_percent_of_their_mean_size": null}, "HISS against r²SCAN": {"on_each_member's_sign": {"agree": 0, "disagree": 0, "too_close_to_tell": 2}, "on_each_pair's_order": {"agree": 0, "disagree": 0, "too_close_to_tell": 1}, "mean_difference": 0.0, "mean_absolute_difference_as_percent_of_the_mean_size": null, "mean_absolute_difference_in_changes_between_members_as_percent_of_their_mean_size": null}}}, {"quantity": "the mean over sites of the level (+2/0) from the conduction edge, in eV", "methods_and_checks": ["Plane-wave PAW DFT, in periodic amorphous cells of about 72 metal atoms that a learned potential quenched and r²SCAN relaxed. r²SCAN found the structures, and the hybrids are single points there. DD-PBE0 has 1/ε∞ of exact exchange, and HISS is a double range-separated hybrid. \"HSE06, relaxed\" is no single point, but has each structure converged again in HSE06. At each charge DFT relaxed starting structures about the site, and for a full shell that stayed there a learned potential proposed more. The lowest form at the site was taken, which needn't be the lowest in the cell. Where hops were searched, it then settled, step by step, into any lower minimum that it reaches with its electrons kept, either over less than 0.2 eV or, if that minimum is no hop away, by a way no higher than its lowest hop. Values are for the settled form unless they say otherwise. At charge 0 only forms with both H on metals were searched, and others may lie lower. At +2, which was searched less widely, the pair is H₂, or one H on metal with a hydroxyl near it. A formation energy has the Fermi level at the conduction edge, counts O from ½O₂ and H from ½H₂ at rest, and has Kumagai and Oba's correction for a charge's images. A level (q/q′) is the Fermi level at which those charges tie. Levels are counted from the same method's conduction edge in the perfect cell, with its atoms at rest, so a negative one is in the gap and a positive one in the band. A site that has no such form, as one that traps nothing, has no value. Two sites of a cell that give the same values, as where they lead to one form, count once. The methods share their sites, so they can agree on a difference that is only the sites' scatter, and the margin is only about one standard error of a difference. From each method's conduction edge, 29 levels lay on average 0.57 eV higher in r²SCAN than in the RPA with G₀W₀'s edge, and 0.40 higher in HSE06 (19 and 14% of G₀W₀'s gap). DD-PBE0's and HISS's differed from the RPA's by 2 and 5% of it (root mean squares), though their gaps are 17% wider. In a larger sample r²SCAN's offset from the RPA was about 60% greater in Ga₂O₃ than in In-rich films, and HSE06's 35% (from seven and eight levels), so both probably understate a fall in levels with Ga. Shallow forms may ionise in a larger cell, and are commonest in films with little Ga. We found no measured thermodynamic level or formation energy of this defect in an amorphous film, so those and their trends with composition are unchecked. HSE06's gap of amorphous InGaZnO₄ is 21% under measured ones, and DD-PBE0's and HISS's are 8 to 9% over."], "members": [{"member": "In:Ga:Zn = 3:1:1, cooled at 10 K/ps", "note": "Over 7 of 8 sites, with a standard error of about 0.11.", "r²SCAN": 1.0, "HSE06": 0.87, "DD-PBE0": 0.52, "HISS": 0.5, "HSE06, relaxed": 0.83}, {"member": "In:Ga:Zn = 3:2:1, cooled at 10 K/ps", "note": "Over 8 of 8 sites, with a standard error of about 0.06.", "r²SCAN": 0.87, "HSE06": 0.74, "DD-PBE0": 0.38, "HISS": 0.4, "HSE06, relaxed": 0.7}], "agreement": {"margin": 0.15, "all methods": {"on_each_member's_sign": {"agree": 2, "disagree": 0}, "on_each_pair's_order": {"agree": 0, "disagree": 0, "too_close_to_tell": 1}}, "HSE06 against r²SCAN": {"on_each_member's_sign": {"agree": 2, "disagree": 0}, "on_each_pair's_order": {"agree": 0, "disagree": 0, "too_close_to_tell": 1}, "mean_difference": -0.13, "mean_absolute_difference_as_percent_of_the_mean_size": 13.9, "mean_absolute_difference_in_changes_between_members_as_percent_of_their_mean_size": null}, "DD-PBE0 against r²SCAN": {"on_each_member's_sign": {"agree": 2, "disagree": 0}, "on_each_pair's_order": {"agree": 0, "disagree": 0, "too_close_to_tell": 1}, "mean_difference": -0.485, "mean_absolute_difference_as_percent_of_the_mean_size": 51.9, "mean_absolute_difference_in_changes_between_members_as_percent_of_their_mean_size": null}, "HISS against r²SCAN": {"on_each_member's_sign": {"agree": 2, "disagree": 0}, "on_each_pair's_order": {"agree": 0, "disagree": 0, "too_close_to_tell": 1}, "mean_difference": -0.485, "mean_absolute_difference_as_percent_of_the_mean_size": 51.9, "mean_absolute_difference_in_changes_between_members_as_percent_of_their_mean_size": null}, "HSE06, relaxed against r²SCAN": {"on_each_member's_sign": {"agree": 2, "disagree": 0}, "on_each_pair's_order": {"agree": 0, "disagree": 0, "too_close_to_tell": 1}, "mean_difference": -0.17, "mean_absolute_difference_as_percent_of_the_mean_size": 18.2, "mean_absolute_difference_in_changes_between_members_as_percent_of_their_mean_size": null}}}, {"quantity": "the mean over sites of the level (+2/0) from the conduction edge once each charge has made the most downhill of its lowest few hops, if any, in eV", "methods_and_checks": ["Plane-wave PAW DFT, in periodic amorphous cells of about 72 metal atoms that a learned potential quenched and r²SCAN relaxed. r²SCAN found the structures, and the hybrids are single points there. DD-PBE0 has 1/ε∞ of exact exchange, and HISS is a double range-separated hybrid. \"HSE06, relaxed\" is no single point, but has each structure converged again in HSE06. At each charge DFT relaxed starting structures about the site, and for a full shell that stayed there a learned potential proposed more. The lowest form at the site was taken, which needn't be the lowest in the cell. Where hops were searched, it then settled, step by step, into any lower minimum that it reaches with its electrons kept, either over less than 0.2 eV or, if that minimum is no hop away, by a way no higher than its lowest hop. Values are for the settled form unless they say otherwise. At charge 0 only forms with both H on metals were searched, and others may lie lower. At +2, which was searched less widely, the pair is H₂, or one H on metal with a hydroxyl near it. A formation energy has the Fermi level at the conduction edge, counts O from ½O₂ and H from ½H₂ at rest, and has Kumagai and Oba's correction for a charge's images. A level (q/q′) is the Fermi level at which those charges tie. Levels are counted from the same method's conduction edge in the perfect cell, with its atoms at rest, so a negative one is in the gap and a positive one in the band. A site that has no such form, as one that traps nothing, has no value. Two sites of a cell that give the same values, as where they lead to one form, count once. The methods share their sites, so they can agree on a difference that is only the sites' scatter, and the margin is only about one standard error of a difference. From each method's conduction edge, 29 levels lay on average 0.57 eV higher in r²SCAN than in the RPA with G₀W₀'s edge, and 0.40 higher in HSE06 (19 and 14% of G₀W₀'s gap). DD-PBE0's and HISS's differed from the RPA's by 2 and 5% of it (root mean squares), though their gaps are 17% wider. In a larger sample r²SCAN's offset from the RPA was about 60% greater in Ga₂O₃ than in In-rich films, and HSE06's 35% (from seven and eight levels), so both probably understate a fall in levels with Ga. Shallow forms may ionise in a larger cell, and are commonest in films with little Ga. We found no measured thermodynamic level or formation energy of this defect in an amorphous film, so those and their trends with composition are unchecked. HSE06's gap of amorphous InGaZnO₄ is 21% under measured ones, and DD-PBE0's and HISS's are 8 to 9% over."], "members": [{"member": "In:Ga:Zn = 3:1:1, cooled at 10 K/ps", "note": "Over 7 of 8 sites, with a standard error of about 0.14.", "r²SCAN": 0.83, "HSE06": 0.69, "DD-PBE0": 0.36, "HISS": 0.4, "HSE06, relaxed": 0.65}, {"member": "In:Ga:Zn = 3:2:1, cooled at 10 K/ps", "note": "Over 7 of 8 sites, with a standard error of about 0.09.", "r²SCAN": 0.81, "HSE06": 0.68, "DD-PBE0": 0.32, "HISS": 0.36, "HSE06, relaxed": 0.64}], "agreement": {"margin": 0.19, "all methods": {"on_each_member's_sign": {"agree": 2, "disagree": 0}, "on_each_pair's_order": {"agree": 0, "disagree": 0, "too_close_to_tell": 1}}, "HSE06 against r²SCAN": {"on_each_member's_sign": {"agree": 2, "disagree": 0}, "on_each_pair's_order": {"agree": 0, "disagree": 0, "too_close_to_tell": 1}, "mean_difference": -0.135, "mean_absolute_difference_as_percent_of_the_mean_size": 16.5, "mean_absolute_difference_in_changes_between_members_as_percent_of_their_mean_size": null}, "DD-PBE0 against r²SCAN": {"on_each_member's_sign": {"agree": 2, "disagree": 0}, "on_each_pair's_order": {"agree": 0, "disagree": 0, "too_close_to_tell": 1}, "mean_difference": -0.48, "mean_absolute_difference_as_percent_of_the_mean_size": 58.5, "mean_absolute_difference_in_changes_between_members_as_percent_of_their_mean_size": null}, "HISS against r²SCAN": {"on_each_member's_sign": {"agree": 2, "disagree": 0}, "on_each_pair's_order": {"agree": 0, "disagree": 0, "too_close_to_tell": 1}, "mean_difference": -0.44, "mean_absolute_difference_as_percent_of_the_mean_size": 53.7, "mean_absolute_difference_in_changes_between_members_as_percent_of_their_mean_size": null}, "HSE06, relaxed against r²SCAN": {"on_each_member's_sign": {"agree": 2, "disagree": 0}, "on_each_pair's_order": {"agree": 0, "disagree": 0, "too_close_to_tell": 1}, "mean_difference": -0.175, "mean_absolute_difference_as_percent_of_the_mean_size": 21.3, "mean_absolute_difference_in_changes_between_members_as_percent_of_their_mean_size": null}}}, {"quantity": "the mean over sites of the formation energy at charge +2, in eV", "methods_and_checks": ["Plane-wave PAW DFT, in periodic amorphous cells of about 72 metal atoms that a learned potential quenched and r²SCAN relaxed. r²SCAN found the structures, and the hybrids are single points there. DD-PBE0 has 1/ε∞ of exact exchange, and HISS is a double range-separated hybrid. \"HSE06, relaxed\" is no single point, but has each structure converged again in HSE06. At each charge DFT relaxed starting structures about the site, and for a full shell that stayed there a learned potential proposed more. The lowest form at the site was taken, which needn't be the lowest in the cell. Where hops were searched, it then settled, step by step, into any lower minimum that it reaches with its electrons kept, either over less than 0.2 eV or, if that minimum is no hop away, by a way no higher than its lowest hop. Values are for the settled form unless they say otherwise. At charge 0 only forms with both H on metals were searched, and others may lie lower. At +2, which was searched less widely, the pair is H₂, or one H on metal with a hydroxyl near it. A formation energy has the Fermi level at the conduction edge, counts O from ½O₂ and H from ½H₂ at rest, and has Kumagai and Oba's correction for a charge's images. A level (q/q′) is the Fermi level at which those charges tie. Levels are counted from the same method's conduction edge in the perfect cell, with its atoms at rest, so a negative one is in the gap and a positive one in the band. A site that has no such form, as one that traps nothing, has no value. Two sites of a cell that give the same values, as where they lead to one form, count once. The methods share their sites, so they can agree on a difference that is only the sites' scatter, and the margin is only about one standard error of a difference. From each method's conduction edge, 29 levels lay on average 0.57 eV higher in r²SCAN than in the RPA with G₀W₀'s edge, and 0.40 higher in HSE06 (19 and 14% of G₀W₀'s gap). DD-PBE0's and HISS's differed from the RPA's by 2 and 5% of it (root mean squares), though their gaps are 17% wider. In a larger sample r²SCAN's offset from the RPA was about 60% greater in Ga₂O₃ than in In-rich films, and HSE06's 35% (from seven and eight levels), so both probably understate a fall in levels with Ga. Shallow forms may ionise in a larger cell, and are commonest in films with little Ga. We found no measured thermodynamic level or formation energy of this defect in an amorphous film, so those and their trends with composition are unchecked. HSE06's gap of amorphous InGaZnO₄ is 21% under measured ones, and DD-PBE0's and HISS's are 8 to 9% over."], "members": [{"member": "In:Ga:Zn = 3:1:1, cooled at 10 K/ps", "note": "Over 8 of 8 sites, with a standard error of about 0.23.", "r²SCAN": 1.97, "HSE06": 2.07, "DD-PBE0": 2.75, "HISS": 2.96, "HSE06, relaxed": 2.14}, {"member": "In:Ga:Zn = 3:2:1, cooled at 10 K/ps", "note": "Over 8 of 8 sites, with a standard error of about 0.15.", "r²SCAN": 2.28, "HSE06": 2.43, "DD-PBE0": 3.17, "HISS": 3.35, "HSE06, relaxed": 2.51}], "agreement": {"margin": 0.32, "all methods": {"on_each_member's_sign": {"agree": 2, "disagree": 0}, "on_each_pair's_order": {"agree": 0, "disagree": 0, "too_close_to_tell": 1}}, "HSE06 against r²SCAN": {"on_each_member's_sign": {"agree": 2, "disagree": 0}, "on_each_pair's_order": {"agree": 0, "disagree": 0, "too_close_to_tell": 1}, "mean_difference": 0.125, "mean_absolute_difference_as_percent_of_the_mean_size": 5.9, "mean_absolute_difference_in_changes_between_members_as_percent_of_their_mean_size": null}, "DD-PBE0 against r²SCAN": {"on_each_member's_sign": {"agree": 2, "disagree": 0}, "on_each_pair's_order": {"agree": 0, "disagree": 0, "too_close_to_tell": 1}, "mean_difference": 0.835, "mean_absolute_difference_as_percent_of_the_mean_size": 39.3, "mean_absolute_difference_in_changes_between_members_as_percent_of_their_mean_size": null}, "HISS against r²SCAN": {"on_each_member's_sign": {"agree": 2, "disagree": 0}, "on_each_pair's_order": {"agree": 0, "disagree": 0, "too_close_to_tell": 1}, "mean_difference": 1.03, "mean_absolute_difference_as_percent_of_the_mean_size": 48.5, "mean_absolute_difference_in_changes_between_members_as_percent_of_their_mean_size": null}, "HSE06, relaxed against r²SCAN": {"on_each_member's_sign": {"agree": 2, "disagree": 0}, "on_each_pair's_order": {"agree": 0, "disagree": 0, "too_close_to_tell": 1}, "mean_difference": 0.2, "mean_absolute_difference_as_percent_of_the_mean_size": 9.4, "mean_absolute_difference_in_changes_between_members_as_percent_of_their_mean_size": null}}}, {"quantity": "the mean over sites of the formation energy at charge 0, in eV", "methods_and_checks": ["Plane-wave PAW DFT, in periodic amorphous cells of about 72 metal atoms that a learned potential quenched and r²SCAN relaxed. r²SCAN found the structures, and the hybrids are single points there. DD-PBE0 has 1/ε∞ of exact exchange, and HISS is a double range-separated hybrid. \"HSE06, relaxed\" is no single point, but has each structure converged again in HSE06. At each charge DFT relaxed starting structures about the site, and for a full shell that stayed there a learned potential proposed more. The lowest form at the site was taken, which needn't be the lowest in the cell. Where hops were searched, it then settled, step by step, into any lower minimum that it reaches with its electrons kept, either over less than 0.2 eV or, if that minimum is no hop away, by a way no higher than its lowest hop. Values are for the settled form unless they say otherwise. At charge 0 only forms with both H on metals were searched, and others may lie lower. At +2, which was searched less widely, the pair is H₂, or one H on metal with a hydroxyl near it. A formation energy has the Fermi level at the conduction edge, counts O from ½O₂ and H from ½H₂ at rest, and has Kumagai and Oba's correction for a charge's images. A level (q/q′) is the Fermi level at which those charges tie. Levels are counted from the same method's conduction edge in the perfect cell, with its atoms at rest, so a negative one is in the gap and a positive one in the band. A site that has no such form, as one that traps nothing, has no value. Two sites of a cell that give the same values, as where they lead to one form, count once. The methods share their sites, so they can agree on a difference that is only the sites' scatter, and the margin is only about one standard error of a difference. From each method's conduction edge, 29 levels lay on average 0.57 eV higher in r²SCAN than in the RPA with G₀W₀'s edge, and 0.40 higher in HSE06 (19 and 14% of G₀W₀'s gap). DD-PBE0's and HISS's differed from the RPA's by 2 and 5% of it (root mean squares), though their gaps are 17% wider. In a larger sample r²SCAN's offset from the RPA was about 60% greater in Ga₂O₃ than in In-rich films, and HSE06's 35% (from seven and eight levels), so both probably understate a fall in levels with Ga. Shallow forms may ionise in a larger cell, and are commonest in films with little Ga. We found no measured thermodynamic level or formation energy of this defect in an amorphous film, so those and their trends with composition are unchecked. HSE06's gap of amorphous InGaZnO₄ is 21% under measured ones, and DD-PBE0's and HISS's are 8 to 9% over."], "members": [{"member": "In:Ga:Zn = 3:1:1, cooled at 10 K/ps", "note": "Over 7 of 8 sites, with a standard error of about 0.23.", "r²SCAN": 3.95, "HSE06": 3.76, "DD-PBE0": 3.76, "HISS": 3.91, "HSE06, relaxed": 3.76}, {"member": "In:Ga:Zn = 3:2:1, cooled at 10 K/ps", "note": "Over 8 of 8 sites, with a standard error of about 0.13.", "r²SCAN": 4.03, "HSE06": 3.91, "DD-PBE0": 3.92, "HISS": 4.16, "HSE06, relaxed": 3.91}], "agreement": {"margin": 0.33, "all methods": {"on_each_member's_sign": {"agree": 2, "disagree": 0}, "on_each_pair's_order": {"agree": 0, "disagree": 0, "too_close_to_tell": 1}}, "HSE06 against r²SCAN": {"on_each_member's_sign": {"agree": 2, "disagree": 0}, "on_each_pair's_order": {"agree": 0, "disagree": 0, "too_close_to_tell": 1}, "mean_difference": -0.155, "mean_absolute_difference_as_percent_of_the_mean_size": 3.9, "mean_absolute_difference_in_changes_between_members_as_percent_of_their_mean_size": null}, "DD-PBE0 against r²SCAN": {"on_each_member's_sign": {"agree": 2, "disagree": 0}, "on_each_pair's_order": {"agree": 0, "disagree": 0, "too_close_to_tell": 1}, "mean_difference": -0.15, "mean_absolute_difference_as_percent_of_the_mean_size": 3.8, "mean_absolute_difference_in_changes_between_members_as_percent_of_their_mean_size": null}, "HISS against r²SCAN": {"on_each_member's_sign": {"agree": 2, "disagree": 0}, "on_each_pair's_order": {"agree": 0, "disagree": 0, "too_close_to_tell": 1}, "mean_difference": 0.045, "mean_absolute_difference_as_percent_of_the_mean_size": 2.1, "mean_absolute_difference_in_changes_between_members_as_percent_of_their_mean_size": null}, "HSE06, relaxed against r²SCAN": {"on_each_member's_sign": {"agree": 2, "disagree": 0}, "on_each_pair's_order": {"agree": 0, "disagree": 0, "too_close_to_tell": 1}, "mean_difference": -0.155, "mean_absolute_difference_as_percent_of_the_mean_size": 3.9, "mean_absolute_difference_in_changes_between_members_as_percent_of_their_mean_size": null}}}, {"quantity": "the mean over sites of the energy of filling the same site's vacancy from H₂, from charge 0 to 0, for each H and with electrons at the conduction edge, in eV", "methods_and_checks": ["Plane-wave PAW DFT, in periodic amorphous cells of about 72 metal atoms that a learned potential quenched and r²SCAN relaxed. r²SCAN found the structures, and the hybrids are single points there. DD-PBE0 has 1/ε∞ of exact exchange, and HISS is a double range-separated hybrid. \"HSE06, relaxed\" is no single point, but has each structure converged again in HSE06. At each charge DFT relaxed starting structures about the site, and for a full shell that stayed there a learned potential proposed more. The lowest form at the site was taken, which needn't be the lowest in the cell. Where hops were searched, it then settled, step by step, into any lower minimum that it reaches with its electrons kept, either over less than 0.2 eV or, if that minimum is no hop away, by a way no higher than its lowest hop. Values are for the settled form unless they say otherwise. At charge 0 only forms with both H on metals were searched, and others may lie lower. At +2, which was searched less widely, the pair is H₂, or one H on metal with a hydroxyl near it. A formation energy has the Fermi level at the conduction edge, counts O from ½O₂ and H from ½H₂ at rest, and has Kumagai and Oba's correction for a charge's images. A level (q/q′) is the Fermi level at which those charges tie. Levels are counted from the same method's conduction edge in the perfect cell, with its atoms at rest, so a negative one is in the gap and a positive one in the band. A site that has no such form, as one that traps nothing, has no value. Two sites of a cell that give the same values, as where they lead to one form, count once. The methods share their sites, so they can agree on a difference that is only the sites' scatter, and the margin is only about one standard error of a difference. From each method's conduction edge, 29 levels lay on average 0.57 eV higher in r²SCAN than in the RPA with G₀W₀'s edge, and 0.40 higher in HSE06 (19 and 14% of G₀W₀'s gap). DD-PBE0's and HISS's differed from the RPA's by 2 and 5% of it (root mean squares), though their gaps are 17% wider. In a larger sample r²SCAN's offset from the RPA was about 60% greater in Ga₂O₃ than in In-rich films, and HSE06's 35% (from seven and eight levels), so both probably understate a fall in levels with Ga. Shallow forms may ionise in a larger cell, and are commonest in films with little Ga. We found no measured thermodynamic level or formation energy of this defect in an amorphous film, so those and their trends with composition are unchecked. HSE06's gap of amorphous InGaZnO₄ is 21% under measured ones, and DD-PBE0's and HISS's are 8 to 9% over."], "members": [{"member": "In:Ga:Zn = 3:1:1, cooled at 10 K/ps", "note": "Over 7 of 8 sites, with a standard error of about 0.07.", "r²SCAN": 0.2, "HSE06": 0.23, "DD-PBE0": 0.21, "HISS": 0.11, "HSE06, relaxed": 0.24}, {"member": "In:Ga:Zn = 3:2:1, cooled at 10 K/ps", "note": "Over 8 of 8 sites, with a standard error of about 0.09.", "r²SCAN": 0.11, "HSE06": 0.14, "DD-PBE0": 0.12, "HISS": 0.02, "HSE06, relaxed": 0.15}], "agreement": {"margin": 0.12, "all methods": {"on_each_member's_sign": {"agree": 0, "disagree": 0, "too_close_to_tell": 2}, "on_each_pair's_order": {"agree": 0, "disagree": 0, "too_close_to_tell": 1}}, "HSE06 against r²SCAN": {"on_each_member's_sign": {"agree": 1, "disagree": 0, "too_close_to_tell": 1}, "on_each_pair's_order": {"agree": 0, "disagree": 0, "too_close_to_tell": 1}, "mean_difference": 0.03, "mean_absolute_difference_as_percent_of_the_mean_size": 19.4, "mean_absolute_difference_in_changes_between_members_as_percent_of_their_mean_size": null}, "DD-PBE0 against r²SCAN": {"on_each_member's_sign": {"agree": 1, "disagree": 0, "too_close_to_tell": 1}, "on_each_pair's_order": {"agree": 0, "disagree": 0, "too_close_to_tell": 1}, "mean_difference": 0.01, "mean_absolute_difference_as_percent_of_the_mean_size": 6.5, "mean_absolute_difference_in_changes_between_members_as_percent_of_their_mean_size": null}, "HISS against r²SCAN": {"on_each_member's_sign": {"agree": 0, "disagree": 0, "too_close_to_tell": 2}, "on_each_pair's_order": {"agree": 0, "disagree": 0, "too_close_to_tell": 1}, "mean_difference": -0.09, "mean_absolute_difference_as_percent_of_the_mean_size": 58.1, "mean_absolute_difference_in_changes_between_members_as_percent_of_their_mean_size": null}, "HSE06, relaxed against r²SCAN": {"on_each_member's_sign": {"agree": 1, "disagree": 0, "too_close_to_tell": 1}, "on_each_pair's_order": {"agree": 0, "disagree": 0, "too_close_to_tell": 1}, "mean_difference": 0.04, "mean_absolute_difference_as_percent_of_the_mean_size": 25.8, "mean_absolute_difference_in_changes_between_members_as_percent_of_their_mean_size": null}}}, {"quantity": "the mean over sites of the energy of filling the same site's vacancy from H₂, from charge +2 to 0, for each H and with electrons at the conduction edge, in eV", "methods_and_checks": ["Plane-wave PAW DFT, in periodic amorphous cells of about 72 metal atoms that a learned potential quenched and r²SCAN relaxed. r²SCAN found the structures, and the hybrids are single points there. DD-PBE0 has 1/ε∞ of exact exchange, and HISS is a double range-separated hybrid. \"HSE06, relaxed\" is no single point, but has each structure converged again in HSE06. At each charge DFT relaxed starting structures about the site, and for a full shell that stayed there a learned potential proposed more. The lowest form at the site was taken, which needn't be the lowest in the cell. Where hops were searched, it then settled, step by step, into any lower minimum that it reaches with its electrons kept, either over less than 0.2 eV or, if that minimum is no hop away, by a way no higher than its lowest hop. Values are for the settled form unless they say otherwise. At charge 0 only forms with both H on metals were searched, and others may lie lower. At +2, which was searched less widely, the pair is H₂, or one H on metal with a hydroxyl near it. A formation energy has the Fermi level at the conduction edge, counts O from ½O₂ and H from ½H₂ at rest, and has Kumagai and Oba's correction for a charge's images. A level (q/q′) is the Fermi level at which those charges tie. Levels are counted from the same method's conduction edge in the perfect cell, with its atoms at rest, so a negative one is in the gap and a positive one in the band. A site that has no such form, as one that traps nothing, has no value. Two sites of a cell that give the same values, as where they lead to one form, count once. The methods share their sites, so they can agree on a difference that is only the sites' scatter, and the margin is only about one standard error of a difference. From each method's conduction edge, 29 levels lay on average 0.57 eV higher in r²SCAN than in the RPA with G₀W₀'s edge, and 0.40 higher in HSE06 (19 and 14% of G₀W₀'s gap). DD-PBE0's and HISS's differed from the RPA's by 2 and 5% of it (root mean squares), though their gaps are 17% wider. In a larger sample r²SCAN's offset from the RPA was about 60% greater in Ga₂O₃ than in In-rich films, and HSE06's 35% (from seven and eight levels), so both probably understate a fall in levels with Ga. Shallow forms may ionise in a larger cell, and are commonest in films with little Ga. We found no measured thermodynamic level or formation energy of this defect in an amorphous film, so those and their trends with composition are unchecked. HSE06's gap of amorphous InGaZnO₄ is 21% under measured ones, and DD-PBE0's and HISS's are 8 to 9% over."], "members": [{"member": "In:Ga:Zn = 3:1:1, cooled at 10 K/ps", "note": "Over 8 of 8 sites, with a standard error of about 0.13.", "r²SCAN": 0.53, "HSE06": 0.39, "DD-PBE0": 0.04, "HISS": -0.04}, {"member": "In:Ga:Zn = 3:2:1, cooled at 10 K/ps", "note": "Over 8 of 8 sites, with a standard error of about 0.10.", "r²SCAN": 0.34, "HSE06": 0.21, "DD-PBE0": -0.17, "HISS": -0.2, "HSE06, relaxed": 0.18}], "agreement": {"margin": 0.19, "all methods": {"on_each_member's_sign": {"agree": 0, "disagree": 1, "too_close_to_tell": 1}, "on_each_pair's_order": {"agree": 0, "disagree": 0, "too_close_to_tell": 1}}, "HSE06 against r²SCAN": {"on_each_member's_sign": {"agree": 2, "disagree": 0}, "on_each_pair's_order": {"agree": 0, "disagree": 0, "too_close_to_tell": 1}, "mean_difference": -0.135, "mean_absolute_difference_as_percent_of_the_mean_size": 31.0, "mean_absolute_difference_in_changes_between_members_as_percent_of_their_mean_size": null}, "DD-PBE0 against r²SCAN": {"on_each_member's_sign": {"agree": 0, "disagree": 0, "too_close_to_tell": 2}, "on_each_pair's_order": {"agree": 0, "disagree": 0, "too_close_to_tell": 1}, "mean_difference": -0.5, "mean_absolute_difference_as_percent_of_the_mean_size": 114.9, "mean_absolute_difference_in_changes_between_members_as_percent_of_their_mean_size": null}, "HISS against r²SCAN": {"on_each_member's_sign": {"agree": 0, "disagree": 1, "too_close_to_tell": 1}, "on_each_pair's_order": {"agree": 0, "disagree": 0, "too_close_to_tell": 1}, "mean_difference": -0.555, "mean_absolute_difference_as_percent_of_the_mean_size": 127.6, "mean_absolute_difference_in_changes_between_members_as_percent_of_their_mean_size": null}}}, {"quantity": "the mean over sites of the barrier of the lowest hop found at charge 0 (H moves among the metals), in eV", "methods_and_checks": ["Plane-wave PAW DFT, in periodic amorphous cells of about 72 metal atoms that a learned potential quenched and r²SCAN relaxed. r²SCAN found the structures, and the hybrids are single points there. DD-PBE0 has 1/ε∞ of exact exchange, and HISS is a double range-separated hybrid. \"HSE06, relaxed\" is no single point, but has each structure converged again in HSE06. At each charge DFT relaxed starting structures about the site, and for a full shell that stayed there a learned potential proposed more. The lowest form at the site was taken, which needn't be the lowest in the cell. Where hops were searched, it then settled, step by step, into any lower minimum that it reaches with its electrons kept, either over less than 0.2 eV or, if that minimum is no hop away, by a way no higher than its lowest hop. Values are for the settled form unless they say otherwise. At charge 0 only forms with both H on metals were searched, and others may lie lower. At +2, which was searched less widely, the pair is H₂, or one H on metal with a hydroxyl near it. A hop moves an O or H by over 1.5 Å to another site, or changes what an H is bonded to. It keeps any trapped electrons at every minimum and saddle on its way, and in r²SCAN has a barrier back of at least 0.15 eV. Its barrier is r²SCAN's highest saddle over the start, with no zero-point energy or correction for images. Where it has several, those within 0.1 eV of that one were tested too, and some lower ones, as where its prefactor is large. Its rate adds the waiting time over any of them that lengthens the wait by a quarter or more in some method. An untested one may still be the slowest. A rate is along that one way, and counts no time in any minimum but the start. A hop's end may fall further. A single hop may be undone, so these aren't the activation energies of diffusion. A hop is a site's lowest of its sort in r²SCAN, even where the defect would sooner ionise. A site has no value where none of that sort was converged, and may have none where its search suggests a lower one, so those that have one needn't be typical. Nor has it one in a method in which the hop is shallow, with a filled level at its start or a counted saddle over the conduction edge or within 0.3 eV of it. Two sites of a cell that give the same values, as where they lead to one form, count once. The methods share their sites, so they can agree on a difference that is only the sites' scatter, and the margin is only about one standard error of a difference. Against the RPA at the same structures, 36 barriers of defects with H were on average 12% lower in r²SCAN, and 7 to 8% in HSE06 and DD-PBE0, while HISS's scattered by 12%. For 24 of bare vacancies, the root mean square difference was 5% in HSE06 and DD-PBE0, 10% in r²SCAN and 14% in HISS. Converged again in cells eight times as large, in r²SCAN at the lower cutoff, 61 barriers moved by 0.10 eV (root mean square; 12% of their mean), and most where the defect rearranges the film widely. Nine more had saddles whose filled level lay over r²SCAN's conduction edge or within 0.3 eV of it, and at least four of those ionised. Even with their electrons kept at the defect, the nine fell by 25% on average (17% in HSE06 at those structures), and two by over 75%. We found no measured barrier or rate that is known to be this defect's, so these values are unchecked. Models of films' anneals and transistors' drift that were built on like calculations have missed their tests against measurements."], "members": [{"member": "In:Ga:Zn = 3:1:1, cooled at 10 K/ps", "note": "Over 7 of 8 sites, with a standard error of about 0.12.", "r²SCAN": 0.56, "HSE06": 0.62, "DD-PBE0": 0.62, "HISS": 0.73, "HSE06, relaxed": 0.62}, {"member": "In:Ga:Zn = 3:2:1, cooled at 10 K/ps", "note": "Over 7 of 8 sites, with a standard error of about 0.13. In r²SCAN the defect would probably ionise first at 2 of them.", "r²SCAN": 0.75, "HSE06": 0.73, "DD-PBE0": 0.74, "HISS": 0.76, "HSE06, relaxed": 0.74}], "agreement": {"margin": 0.18, "all methods": {"on_each_member's_sign": {"agree": 2, "disagree": 0}, "on_each_pair's_order": {"agree": 0, "disagree": 0, "too_close_to_tell": 1}}, "HSE06 against r²SCAN": {"on_each_member's_sign": {"agree": 2, "disagree": 0}, "on_each_pair's_order": {"agree": 0, "disagree": 0, "too_close_to_tell": 1}, "mean_difference": 0.02, "mean_absolute_difference_as_percent_of_the_mean_size": 6.1, "mean_absolute_difference_in_changes_between_members_as_percent_of_their_mean_size": 42.1}, "DD-PBE0 against r²SCAN": {"on_each_member's_sign": {"agree": 2, "disagree": 0}, "on_each_pair's_order": {"agree": 0, "disagree": 0, "too_close_to_tell": 1}, "mean_difference": 0.025, "mean_absolute_difference_as_percent_of_the_mean_size": 5.3, "mean_absolute_difference_in_changes_between_members_as_percent_of_their_mean_size": 36.8}, "HISS against r²SCAN": {"on_each_member's_sign": {"agree": 2, "disagree": 0}, "on_each_pair's_order": {"agree": 0, "disagree": 0, "too_close_to_tell": 1}, "mean_difference": 0.09, "mean_absolute_difference_as_percent_of_the_mean_size": 13.7, "mean_absolute_difference_in_changes_between_members_as_percent_of_their_mean_size": 84.2}, "HSE06, relaxed against r²SCAN": {"on_each_member's_sign": {"agree": 2, "disagree": 0}, "on_each_pair's_order": {"agree": 0, "disagree": 0, "too_close_to_tell": 1}, "mean_difference": 0.025, "mean_absolute_difference_as_percent_of_the_mean_size": 5.3, "mean_absolute_difference_in_changes_between_members_as_percent_of_their_mean_size": 36.8}}}, {"quantity": "the mean over sites of log10 of the rate per second of the lowest hop found at charge 0 (H moves among the metals), at 400 °C", "methods_and_checks": ["Plane-wave PAW DFT, in periodic amorphous cells of about 72 metal atoms that a learned potential quenched and r²SCAN relaxed. r²SCAN found the structures, and the hybrids are single points there. DD-PBE0 has 1/ε∞ of exact exchange, and HISS is a double range-separated hybrid. \"HSE06, relaxed\" is no single point, but has each structure converged again in HSE06. At each charge DFT relaxed starting structures about the site, and for a full shell that stayed there a learned potential proposed more. The lowest form at the site was taken, which needn't be the lowest in the cell. Where hops were searched, it then settled, step by step, into any lower minimum that it reaches with its electrons kept, either over less than 0.2 eV or, if that minimum is no hop away, by a way no higher than its lowest hop. Values are for the settled form unless they say otherwise. At charge 0 only forms with both H on metals were searched, and others may lie lower. At +2, which was searched less widely, the pair is H₂, or one H on metal with a hydroxyl near it. A hop moves an O or H by over 1.5 Å to another site, or changes what an H is bonded to. It keeps any trapped electrons at every minimum and saddle on its way, and in r²SCAN has a barrier back of at least 0.15 eV. Its barrier is r²SCAN's highest saddle over the start, with no zero-point energy or correction for images. Where it has several, those within 0.1 eV of that one were tested too, and some lower ones, as where its prefactor is large. Its rate adds the waiting time over any of them that lengthens the wait by a quarter or more in some method. An untested one may still be the slowest. A rate is along that one way, and counts no time in any minimum but the start. A hop's end may fall further. A single hop may be undone, so these aren't the activation energies of diffusion. A hop is a site's lowest of its sort in r²SCAN, even where the defect would sooner ionise. A site has no value where none of that sort was converged, and may have none where its search suggests a lower one, so those that have one needn't be typical. Nor has it one in a method in which the hop is shallow, with a filled level at its start or a counted saddle over the conduction edge or within 0.3 eV of it. Rates are from harmonic transition-state theory with quantum modes and no thermal expansion, times Skodje and Truhlar's tunnelling factor for a parabolic barrier. A prefactor is one saddle's rate divided by exp(−barrier/kT), so it includes the zero-point energy, which the barrier leaves out. Every method's rate has r²SCAN's prefactor, in which any other mode within 15 cm⁻¹ of zero counts as 15. Two sites of a cell that give the same values, as where they lead to one form, count once. The methods share their sites, so they can agree on a difference that is only the sites' scatter, and the margin is only about one standard error of a difference. Against the RPA at the same structures, 36 barriers of defects with H were on average 12% lower in r²SCAN, and 7 to 8% in HSE06 and DD-PBE0, while HISS's scattered by 12%. For 24 of bare vacancies, the root mean square difference was 5% in HSE06 and DD-PBE0, 10% in r²SCAN and 14% in HISS. Converged again in cells eight times as large, in r²SCAN at the lower cutoff, 61 barriers moved by 0.10 eV (root mean square; 12% of their mean), and most where the defect rearranges the film widely. Nine more had saddles whose filled level lay over r²SCAN's conduction edge or within 0.3 eV of it, and at least four of those ionised. Even with their electrons kept at the defect, the nine fell by 25% on average (17% in HSE06 at those structures), and two by over 75%. We found no measured barrier or rate that is known to be this defect's, so these values are unchecked. Models of films' anneals and transistors' drift that were built on like calculations have missed their tests against measurements."], "members": [{"member": "In:Ga:Zn = 3:1:1, cooled at 10 K/ps", "note": "Over 7 of 8 sites, with a standard error of about 0.94.", "r²SCAN": 9.1, "HSE06": 8.6, "DD-PBE0": 8.5, "HISS": 7.7, "HSE06, relaxed": 8.6}, {"member": "In:Ga:Zn = 3:2:1, cooled at 10 K/ps", "note": "Over 7 of 8 sites, with a standard error of about 1.05. In r²SCAN the defect would probably ionise first at 2 of them. At 1 of the 8 sites the hop is too fast for the theory in some method, and the mean takes its formula's rate all the same, up to kT/h.", "r²SCAN": 7.1, "HSE06": 7.2, "DD-PBE0": 7.2, "HISS": 6.9, "HSE06, relaxed": 7.2}], "agreement": {"margin": 1.49, "all methods": {"on_each_member's_sign": {"agree": 2, "disagree": 0}, "on_each_pair's_order": {"agree": 0, "disagree": 0, "too_close_to_tell": 1}}, "HSE06 against r²SCAN": {"on_each_member's_sign": {"agree": 2, "disagree": 0}, "on_each_pair's_order": {"agree": 0, "disagree": 0, "too_close_to_tell": 1}, "mean_difference": -0.2, "mean_absolute_difference_as_percent_of_the_mean_size": 3.7, "mean_absolute_difference_in_changes_between_members_as_percent_of_their_mean_size": 30.0}, "DD-PBE0 against r²SCAN": {"on_each_member's_sign": {"agree": 2, "disagree": 0}, "on_each_pair's_order": {"agree": 0, "disagree": 0, "too_close_to_tell": 1}, "mean_difference": -0.25, "mean_absolute_difference_as_percent_of_the_mean_size": 4.3, "mean_absolute_difference_in_changes_between_members_as_percent_of_their_mean_size": 35.0}, "HISS against r²SCAN": {"on_each_member's_sign": {"agree": 2, "disagree": 0}, "on_each_pair's_order": {"agree": 0, "disagree": 0, "too_close_to_tell": 1}, "mean_difference": -0.8, "mean_absolute_difference_as_percent_of_the_mean_size": 9.9, "mean_absolute_difference_in_changes_between_members_as_percent_of_their_mean_size": 60.0}, "HSE06, relaxed against r²SCAN": {"on_each_member's_sign": {"agree": 2, "disagree": 0}, "on_each_pair's_order": {"agree": 0, "disagree": 0, "too_close_to_tell": 1}, "mean_difference": -0.2, "mean_absolute_difference_as_percent_of_the_mean_size": 3.7, "mean_absolute_difference_in_changes_between_members_as_percent_of_their_mean_size": 30.0}}}, {"quantity": "the mean over sites of the barrier of the lowest hop found at charge 0 (from two H on metals to H₂), in eV", "methods_and_checks": ["Plane-wave PAW DFT, in periodic amorphous cells of about 72 metal atoms that a learned potential quenched and r²SCAN relaxed. r²SCAN found the structures, and the hybrids are single points there. DD-PBE0 has 1/ε∞ of exact exchange, and HISS is a double range-separated hybrid. \"HSE06, relaxed\" is no single point, but has each structure converged again in HSE06. At each charge DFT relaxed starting structures about the site, and for a full shell that stayed there a learned potential proposed more. The lowest form at the site was taken, which needn't be the lowest in the cell. Where hops were searched, it then settled, step by step, into any lower minimum that it reaches with its electrons kept, either over less than 0.2 eV or, if that minimum is no hop away, by a way no higher than its lowest hop. Values are for the settled form unless they say otherwise. At charge 0 only forms with both H on metals were searched, and others may lie lower. At +2, which was searched less widely, the pair is H₂, or one H on metal with a hydroxyl near it. A hop moves an O or H by over 1.5 Å to another site, or changes what an H is bonded to. It keeps any trapped electrons at every minimum and saddle on its way, and in r²SCAN has a barrier back of at least 0.15 eV. Its barrier is r²SCAN's highest saddle over the start, with no zero-point energy or correction for images. Where it has several, those within 0.1 eV of that one were tested too, and some lower ones, as where its prefactor is large. Its rate adds the waiting time over any of them that lengthens the wait by a quarter or more in some method. An untested one may still be the slowest. A rate is along that one way, and counts no time in any minimum but the start. A hop's end may fall further. A single hop may be undone, so these aren't the activation energies of diffusion. A hop is a site's lowest of its sort in r²SCAN, even where the defect would sooner ionise. A site has no value where none of that sort was converged, and may have none where its search suggests a lower one, so those that have one needn't be typical. Nor has it one in a method in which the hop is shallow, with a filled level at its start or a counted saddle over the conduction edge or within 0.3 eV of it. Two sites of a cell that give the same values, as where they lead to one form, count once. The methods share their sites, so they can agree on a difference that is only the sites' scatter, and the margin is only about one standard error of a difference. Against the RPA at the same structures, 36 barriers of defects with H were on average 12% lower in r²SCAN, and 7 to 8% in HSE06 and DD-PBE0, while HISS's scattered by 12%. For 24 of bare vacancies, the root mean square difference was 5% in HSE06 and DD-PBE0, 10% in r²SCAN and 14% in HISS. Converged again in cells eight times as large, in r²SCAN at the lower cutoff, 61 barriers moved by 0.10 eV (root mean square; 12% of their mean), and most where the defect rearranges the film widely. Nine more had saddles whose filled level lay over r²SCAN's conduction edge or within 0.3 eV of it, and at least four of those ionised. Even with their electrons kept at the defect, the nine fell by 25% on average (17% in HSE06 at those structures), and two by over 75%. We found no measured barrier or rate that is known to be this defect's, so these values are unchecked. Models of films' anneals and transistors' drift that were built on like calculations have missed their tests against measurements."], "members": [{"member": "In:Ga:Zn = 3:1:1, cooled at 10 K/ps", "note": "Over 5 of 8 sites, with a standard error of about 0.10. In r²SCAN the hop is shallow at 4 of them, where a larger cell would probably lower its barrier.", "HSE06": 1.18, "DD-PBE0": 1.21, "HISS": 1.37, "HSE06, relaxed": 1.18}, {"member": "In:Ga:Zn = 3:2:1, cooled at 10 K/ps", "note": "Over 6 of 8 sites, with a standard error of about 0.10. In r²SCAN the defect would probably ionise first at 2 of them, and the hop is shallow at 2 of them, where a larger cell would probably lower its barrier.", "HSE06": 1.33, "DD-PBE0": 1.37, "HISS": 1.5, "HSE06, relaxed": 1.34}], "agreement": {"margin": 0.14, "all methods": {"on_each_member's_sign": {"agree": 2, "disagree": 0}, "on_each_pair's_order": {"agree": 0, "disagree": 0, "too_close_to_tell": 1}}, "DD-PBE0 against HSE06": {"on_each_member's_sign": {"agree": 2, "disagree": 0}, "on_each_pair's_order": {"agree": 1, "disagree": 0}, "mean_difference": 0.035, "mean_absolute_difference_as_percent_of_the_mean_size": 2.8, "mean_absolute_difference_in_changes_between_members_as_percent_of_their_mean_size": 6.7}, "HISS against HSE06": {"on_each_member's_sign": {"agree": 2, "disagree": 0}, "on_each_pair's_order": {"agree": 0, "disagree": 0, "too_close_to_tell": 1}, "mean_difference": 0.18, "mean_absolute_difference_as_percent_of_the_mean_size": 14.3, "mean_absolute_difference_in_changes_between_members_as_percent_of_their_mean_size": 13.3}, "HSE06, relaxed against HSE06": {"on_each_member's_sign": {"agree": 2, "disagree": 0}, "on_each_pair's_order": {"agree": 1, "disagree": 0}, "mean_difference": 0.005, "mean_absolute_difference_as_percent_of_the_mean_size": 0.4, "mean_absolute_difference_in_changes_between_members_as_percent_of_their_mean_size": 6.7}}}, {"quantity": "the mean over sites of log10 of the rate per second of the lowest hop found at charge 0 (from two H on metals to H₂), at 400 °C", "methods_and_checks": ["Plane-wave PAW DFT, in periodic amorphous cells of about 72 metal atoms that a learned potential quenched and r²SCAN relaxed. r²SCAN found the structures, and the hybrids are single points there. DD-PBE0 has 1/ε∞ of exact exchange, and HISS is a double range-separated hybrid. \"HSE06, relaxed\" is no single point, but has each structure converged again in HSE06. At each charge DFT relaxed starting structures about the site, and for a full shell that stayed there a learned potential proposed more. The lowest form at the site was taken, which needn't be the lowest in the cell. Where hops were searched, it then settled, step by step, into any lower minimum that it reaches with its electrons kept, either over less than 0.2 eV or, if that minimum is no hop away, by a way no higher than its lowest hop. Values are for the settled form unless they say otherwise. At charge 0 only forms with both H on metals were searched, and others may lie lower. At +2, which was searched less widely, the pair is H₂, or one H on metal with a hydroxyl near it. A hop moves an O or H by over 1.5 Å to another site, or changes what an H is bonded to. It keeps any trapped electrons at every minimum and saddle on its way, and in r²SCAN has a barrier back of at least 0.15 eV. Its barrier is r²SCAN's highest saddle over the start, with no zero-point energy or correction for images. Where it has several, those within 0.1 eV of that one were tested too, and some lower ones, as where its prefactor is large. Its rate adds the waiting time over any of them that lengthens the wait by a quarter or more in some method. An untested one may still be the slowest. A rate is along that one way, and counts no time in any minimum but the start. A hop's end may fall further. A single hop may be undone, so these aren't the activation energies of diffusion. A hop is a site's lowest of its sort in r²SCAN, even where the defect would sooner ionise. A site has no value where none of that sort was converged, and may have none where its search suggests a lower one, so those that have one needn't be typical. Nor has it one in a method in which the hop is shallow, with a filled level at its start or a counted saddle over the conduction edge or within 0.3 eV of it. Rates are from harmonic transition-state theory with quantum modes and no thermal expansion, times Skodje and Truhlar's tunnelling factor for a parabolic barrier. A prefactor is one saddle's rate divided by exp(−barrier/kT), so it includes the zero-point energy, which the barrier leaves out. Every method's rate has r²SCAN's prefactor, in which any other mode within 15 cm⁻¹ of zero counts as 15. Two sites of a cell that give the same values, as where they lead to one form, count once. The methods share their sites, so they can agree on a difference that is only the sites' scatter, and the margin is only about one standard error of a difference. Against the RPA at the same structures, 36 barriers of defects with H were on average 12% lower in r²SCAN, and 7 to 8% in HSE06 and DD-PBE0, while HISS's scattered by 12%. For 24 of bare vacancies, the root mean square difference was 5% in HSE06 and DD-PBE0, 10% in r²SCAN and 14% in HISS. Converged again in cells eight times as large, in r²SCAN at the lower cutoff, 61 barriers moved by 0.10 eV (root mean square; 12% of their mean), and most where the defect rearranges the film widely. Nine more had saddles whose filled level lay over r²SCAN's conduction edge or within 0.3 eV of it, and at least four of those ionised. Even with their electrons kept at the defect, the nine fell by 25% on average (17% in HSE06 at those structures), and two by over 75%. We found no measured barrier or rate that is known to be this defect's, so these values are unchecked. Models of films' anneals and transistors' drift that were built on like calculations have missed their tests against measurements."], "members": [{"member": "In:Ga:Zn = 3:1:1, cooled at 10 K/ps", "note": "Over 5 of 8 sites, with a standard error of about 0.67. In r²SCAN the hop is shallow at 4 of them, where a larger cell would probably lower its barrier.", "HSE06": 5.1, "DD-PBE0": 4.9, "HISS": 3.6, "HSE06, relaxed": 5.1}, {"member": "In:Ga:Zn = 3:2:1, cooled at 10 K/ps", "note": "Over 6 of 8 sites, with a standard error of about 0.66. In r²SCAN the defect would probably ionise first at 2 of them, and the hop is shallow at 2 of them, where a larger cell would probably lower its barrier.", "HSE06": 3.2, "DD-PBE0": 2.9, "HISS": 1.9, "HSE06, relaxed": 3.1}], "agreement": {"margin": 0.95, "all methods": {"on_each_member's_sign": {"agree": 2, "disagree": 0}, "on_each_pair's_order": {"agree": 1, "disagree": 0}}, "DD-PBE0 against HSE06": {"on_each_member's_sign": {"agree": 2, "disagree": 0}, "on_each_pair's_order": {"agree": 1, "disagree": 0}, "mean_difference": -0.25, "mean_absolute_difference_as_percent_of_the_mean_size": 6.0, "mean_absolute_difference_in_changes_between_members_as_percent_of_their_mean_size": 5.3}, "HISS against HSE06": {"on_each_member's_sign": {"agree": 2, "disagree": 0}, "on_each_pair's_order": {"agree": 1, "disagree": 0}, "mean_difference": -1.4, "mean_absolute_difference_as_percent_of_the_mean_size": 33.7, "mean_absolute_difference_in_changes_between_members_as_percent_of_their_mean_size": 10.5}, "HSE06, relaxed against HSE06": {"on_each_member's_sign": {"agree": 2, "disagree": 0}, "on_each_pair's_order": {"agree": 1, "disagree": 0}, "mean_difference": -0.05, "mean_absolute_difference_as_percent_of_the_mean_size": 1.2, "mean_absolute_difference_in_changes_between_members_as_percent_of_their_mean_size": 5.3}}}, {"quantity": "the mean over sites of the barrier of the lowest hop found at charge 0 (from two H on metals to one H on metal and a hydroxyl), in eV", "methods_and_checks": ["Plane-wave PAW DFT, in periodic amorphous cells of about 72 metal atoms that a learned potential quenched and r²SCAN relaxed. r²SCAN found the structures, and the hybrids are single points there. DD-PBE0 has 1/ε∞ of exact exchange, and HISS is a double range-separated hybrid. \"HSE06, relaxed\" is no single point, but has each structure converged again in HSE06. At each charge DFT relaxed starting structures about the site, and for a full shell that stayed there a learned potential proposed more. The lowest form at the site was taken, which needn't be the lowest in the cell. Where hops were searched, it then settled, step by step, into any lower minimum that it reaches with its electrons kept, either over less than 0.2 eV or, if that minimum is no hop away, by a way no higher than its lowest hop. Values are for the settled form unless they say otherwise. At charge 0 only forms with both H on metals were searched, and others may lie lower. At +2, which was searched less widely, the pair is H₂, or one H on metal with a hydroxyl near it. A hop moves an O or H by over 1.5 Å to another site, or changes what an H is bonded to. It keeps any trapped electrons at every minimum and saddle on its way, and in r²SCAN has a barrier back of at least 0.15 eV. Its barrier is r²SCAN's highest saddle over the start, with no zero-point energy or correction for images. Where it has several, those within 0.1 eV of that one were tested too, and some lower ones, as where its prefactor is large. Its rate adds the waiting time over any of them that lengthens the wait by a quarter or more in some method. An untested one may still be the slowest. A rate is along that one way, and counts no time in any minimum but the start. A hop's end may fall further. A single hop may be undone, so these aren't the activation energies of diffusion. A hop is a site's lowest of its sort in r²SCAN, even where the defect would sooner ionise. A site has no value where none of that sort was converged, and may have none where its search suggests a lower one, so those that have one needn't be typical. Nor has it one in a method in which the hop is shallow, with a filled level at its start or a counted saddle over the conduction edge or within 0.3 eV of it. Two sites of a cell that give the same values, as where they lead to one form, count once. The methods share their sites, so they can agree on a difference that is only the sites' scatter, and the margin is only about one standard error of a difference. Against the RPA at the same structures, 36 barriers of defects with H were on average 12% lower in r²SCAN, and 7 to 8% in HSE06 and DD-PBE0, while HISS's scattered by 12%. For 24 of bare vacancies, the root mean square difference was 5% in HSE06 and DD-PBE0, 10% in r²SCAN and 14% in HISS. Converged again in cells eight times as large, in r²SCAN at the lower cutoff, 61 barriers moved by 0.10 eV (root mean square; 12% of their mean), and most where the defect rearranges the film widely. Nine more had saddles whose filled level lay over r²SCAN's conduction edge or within 0.3 eV of it, and at least four of those ionised. Even with their electrons kept at the defect, the nine fell by 25% on average (17% in HSE06 at those structures), and two by over 75%. We found no measured barrier or rate that is known to be this defect's, so these values are unchecked. Models of films' anneals and transistors' drift that were built on like calculations have missed their tests against measurements."], "members": [{"member": "In:Ga:Zn = 3:1:1, cooled at 10 K/ps", "note": "Over 5 of 8 sites, with a standard error of about 0.17.", "r²SCAN": 1.23, "HSE06": 1.33, "DD-PBE0": 1.35, "HISS": 1.6, "HSE06, relaxed": 1.33}, {"member": "In:Ga:Zn = 3:2:1, cooled at 10 K/ps", "note": "Over 6 of 8 sites, with a standard error of about 0.19. In r²SCAN the defect would probably ionise first at 2 of them.", "r²SCAN": 1.18, "HSE06": 1.22, "DD-PBE0": 1.24, "HISS": 1.41, "HSE06, relaxed": 1.23}], "agreement": {"margin": 0.27, "all methods": {"on_each_member's_sign": {"agree": 2, "disagree": 0}, "on_each_pair's_order": {"agree": 0, "disagree": 0, "too_close_to_tell": 1}}, "HSE06 against r²SCAN": {"on_each_member's_sign": {"agree": 2, "disagree": 0}, "on_each_pair's_order": {"agree": 0, "disagree": 0, "too_close_to_tell": 1}, "mean_difference": 0.07, "mean_absolute_difference_as_percent_of_the_mean_size": 5.8, "mean_absolute_difference_in_changes_between_members_as_percent_of_their_mean_size": null}, "DD-PBE0 against r²SCAN": {"on_each_member's_sign": {"agree": 2, "disagree": 0}, "on_each_pair's_order": {"agree": 0, "disagree": 0, "too_close_to_tell": 1}, "mean_difference": 0.09, "mean_absolute_difference_as_percent_of_the_mean_size": 7.5, "mean_absolute_difference_in_changes_between_members_as_percent_of_their_mean_size": null}, "HISS against r²SCAN": {"on_each_member's_sign": {"agree": 2, "disagree": 0}, "on_each_pair's_order": {"agree": 0, "disagree": 0, "too_close_to_tell": 1}, "mean_difference": 0.3, "mean_absolute_difference_as_percent_of_the_mean_size": 24.9, "mean_absolute_difference_in_changes_between_members_as_percent_of_their_mean_size": null}, "HSE06, relaxed against r²SCAN": {"on_each_member's_sign": {"agree": 2, "disagree": 0}, "on_each_pair's_order": {"agree": 0, "disagree": 0, "too_close_to_tell": 1}, "mean_difference": 0.075, "mean_absolute_difference_as_percent_of_the_mean_size": 6.2, "mean_absolute_difference_in_changes_between_members_as_percent_of_their_mean_size": null}}}, {"quantity": "the mean over sites of log10 of the rate per second of the lowest hop found at charge 0 (from two H on metals to one H on metal and a hydroxyl), at 400 °C", "methods_and_checks": ["Plane-wave PAW DFT, in periodic amorphous cells of about 72 metal atoms that a learned potential quenched and r²SCAN relaxed. r²SCAN found the structures, and the hybrids are single points there. DD-PBE0 has 1/ε∞ of exact exchange, and HISS is a double range-separated hybrid. \"HSE06, relaxed\" is no single point, but has each structure converged again in HSE06. At each charge DFT relaxed starting structures about the site, and for a full shell that stayed there a learned potential proposed more. The lowest form at the site was taken, which needn't be the lowest in the cell. Where hops were searched, it then settled, step by step, into any lower minimum that it reaches with its electrons kept, either over less than 0.2 eV or, if that minimum is no hop away, by a way no higher than its lowest hop. Values are for the settled form unless they say otherwise. At charge 0 only forms with both H on metals were searched, and others may lie lower. At +2, which was searched less widely, the pair is H₂, or one H on metal with a hydroxyl near it. A hop moves an O or H by over 1.5 Å to another site, or changes what an H is bonded to. It keeps any trapped electrons at every minimum and saddle on its way, and in r²SCAN has a barrier back of at least 0.15 eV. Its barrier is r²SCAN's highest saddle over the start, with no zero-point energy or correction for images. Where it has several, those within 0.1 eV of that one were tested too, and some lower ones, as where its prefactor is large. Its rate adds the waiting time over any of them that lengthens the wait by a quarter or more in some method. An untested one may still be the slowest. A rate is along that one way, and counts no time in any minimum but the start. A hop's end may fall further. A single hop may be undone, so these aren't the activation energies of diffusion. A hop is a site's lowest of its sort in r²SCAN, even where the defect would sooner ionise. A site has no value where none of that sort was converged, and may have none where its search suggests a lower one, so those that have one needn't be typical. Nor has it one in a method in which the hop is shallow, with a filled level at its start or a counted saddle over the conduction edge or within 0.3 eV of it. Rates are from harmonic transition-state theory with quantum modes and no thermal expansion, times Skodje and Truhlar's tunnelling factor for a parabolic barrier. A prefactor is one saddle's rate divided by exp(−barrier/kT), so it includes the zero-point energy, which the barrier leaves out. Every method's rate has r²SCAN's prefactor, in which any other mode within 15 cm⁻¹ of zero counts as 15. Two sites of a cell that give the same values, as where they lead to one form, count once. The methods share their sites, so they can agree on a difference that is only the sites' scatter, and the margin is only about one standard error of a difference. Against the RPA at the same structures, 36 barriers of defects with H were on average 12% lower in r²SCAN, and 7 to 8% in HSE06 and DD-PBE0, while HISS's scattered by 12%. For 24 of bare vacancies, the root mean square difference was 5% in HSE06 and DD-PBE0, 10% in r²SCAN and 14% in HISS. Converged again in cells eight times as large, in r²SCAN at the lower cutoff, 61 barriers moved by 0.10 eV (root mean square; 12% of their mean), and most where the defect rearranges the film widely. Nine more had saddles whose filled level lay over r²SCAN's conduction edge or within 0.3 eV of it, and at least four of those ionised. Even with their electrons kept at the defect, the nine fell by 25% on average (17% in HSE06 at those structures), and two by over 75%. We found no measured barrier or rate that is known to be this defect's, so these values are unchecked. Models of films' anneals and transistors' drift that were built on like calculations have missed their tests against measurements."], "members": [{"member": "In:Ga:Zn = 3:1:1, cooled at 10 K/ps", "note": "Over 5 of 8 sites, with a standard error of about 1.06.", "r²SCAN": 5.0, "HSE06": 4.3, "DD-PBE0": 4.1, "HISS": 2.2, "HSE06, relaxed": 4.2}, {"member": "In:Ga:Zn = 3:2:1, cooled at 10 K/ps", "note": "Over 6 of 8 sites, with a standard error of about 1.51. In r²SCAN the defect would probably ionise first at 2 of them.", "r²SCAN": 4.7, "HSE06": 4.4, "DD-PBE0": 4.2, "HISS": 3.0, "HSE06, relaxed": 4.4}], "agreement": {"margin": 2.14, "all methods": {"on_each_member's_sign": {"agree": 2, "disagree": 0}, "on_each_pair's_order": {"agree": 0, "disagree": 0, "too_close_to_tell": 1}}, "HSE06 against r²SCAN": {"on_each_member's_sign": {"agree": 2, "disagree": 0}, "on_each_pair's_order": {"agree": 0, "disagree": 0, "too_close_to_tell": 1}, "mean_difference": -0.5, "mean_absolute_difference_as_percent_of_the_mean_size": 10.3, "mean_absolute_difference_in_changes_between_members_as_percent_of_their_mean_size": null}, "DD-PBE0 against r²SCAN": {"on_each_member's_sign": {"agree": 2, "disagree": 0}, "on_each_pair's_order": {"agree": 0, "disagree": 0, "too_close_to_tell": 1}, "mean_difference": -0.7, "mean_absolute_difference_as_percent_of_the_mean_size": 14.4, "mean_absolute_difference_in_changes_between_members_as_percent_of_their_mean_size": null}, "HISS against r²SCAN": {"on_each_member's_sign": {"agree": 2, "disagree": 0}, "on_each_pair's_order": {"agree": 0, "disagree": 0, "too_close_to_tell": 1}, "mean_difference": -2.25, "mean_absolute_difference_as_percent_of_the_mean_size": 46.4, "mean_absolute_difference_in_changes_between_members_as_percent_of_their_mean_size": null}, "HSE06, relaxed against r²SCAN": {"on_each_member's_sign": {"agree": 2, "disagree": 0}, "on_each_pair's_order": {"agree": 0, "disagree": 0, "too_close_to_tell": 1}, "mean_difference": -0.55, "mean_absolute_difference_as_percent_of_the_mean_size": 11.3, "mean_absolute_difference_in_changes_between_members_as_percent_of_their_mean_size": null}}}]}